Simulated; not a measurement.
{"formula": "Ti10GeBi6", "space_group": "P-31m", "property": "orbital make-up of the electronic states", "method": {"name": "r²SCAN, with Löwdin's projections of the states", "program": "our DFT code", "known_error": "In our tests on 61 crystals, our DFT code and VASP agreed within 0.05 eV on a centre and 1 point on a share nine times in ten, but another choice of orbitals often changes a share by 10 to 60% of itself, and typically moves a centre by 0.1 eV, or by 0.3 for an early metal's d and 0.7 for a metal's p."}, "notes": ["Our DFT code projects the states on free atoms' orbitals, made orthogonal by Löwdin's method, and our own script averages over energy, so counts and shares are approximate.", "A shell's centre is the mean energy of the middle 80% of its filled states, over all its element's atoms, and its marks are the means around their 10% and 90% points. Its count includes its share of the bonds, so a formally empty shell has one too.", "Energies are from the Fermi level, and states are counted down to −17 eV. A shell may have gaps between its marks, so its centre is a mean and needn't be a level. Weight in a distant band can pull a mark far out, and the centre too.", "Densities of states are of both spins, and are converged to about 5%, except beside narrow peaks and in dips. Those at the Fermi level are averaged over about 0.1 eV, so beside a steep edge they take in its tail.", "The rest of the states lies in shells that aren't named, such as most elements' outer s, or in no orbital, as between the atoms. Most metals' empty p shells aren't projected on, so their neighbours' counts and shares take in part of that weight.", "These states are calculated without spin–orbit coupling, which would split Bi 6p."], "caution": "The crystal's structure or ground state is in some doubt; see the notes after the results.", "structure": {"cell": {"a": 8.296, "c": 5.609}, "sites": [["Ti", "2c", "1/3", "2/3", 0], ["Ti", "2d", "1/3", "2/3", 0.5], ["Ti", "6k", 0.2531, 0, 0.2658], ["Ge", "1a", 0, 0, 0], ["Bi", "6k", 0.388, 0, 0.7513]], "relaxed_in": "r²SCAN", "starting_structure": "a calculated one from the Alexandria database"}, "values": {"filled_shells": {"Ti 3d": {"electrons_per_atom": 3.1, "centre_eV": -1.62, "lower_mark_eV": -4.6, "upper_mark_eV": -0.3}, "Ge 4s": {"electrons_per_atom": 1.4, "centre_eV": -9.17, "lower_mark_eV": -9.6, "upper_mark_eV": -6.3}, "Ge 4p": {"electrons_per_atom": 3.2, "centre_eV": -3.02, "lower_mark_eV": -5.6, "upper_mark_eV": -1.3}, "Bi 6s": {"electrons_per_atom": 1.6, "centre_eV": -12.14, "lower_mark_eV": -13.1, "upper_mark_eV": -9.2}, "Bi 6p": {"electrons_per_atom": 3.7, "centre_eV": -3.97, "lower_mark_eV": -5.9, "upper_mark_eV": -2.1}}, "states_at_the_fermi_level_per_eV_per_atom": 0.65, "mean_states_per_eV_per_atom_in_ranges_from_the_fermi_level": {"−1.5 to 0 eV": 0.77, "−0.3 to 0 eV": 0.66, "0 to 0.3 eV": 0.71, "0 to 1.5 eV": 1.25}, "shares_at_the_fermi_level_percent": {"Ti 3d": 90, "Bi 6p": 4, "the rest": 6}, "states_at_the_fermi_level_per_eV_per_atom_of_its_element": {"Ti 3d": 1.0, "Ge 4s": 0.007, "Ge 4p": 0.044, "Bi 6s": 0.006, "Bi 6p": 0.07}}, "ground_state": {"method": "r²SCAN", "program": "our DFT code", "energy_above_hull_meV_per_atom": 69, "magnetic_order": "ferrimagnetic", "kind_of_order_is_decided_in_this_method": false}, "notes_on_the_results": {"notes": ["Within 1.5 eV of the Fermi level the density of states, per eV and atom and averaged over about 0.1 eV, is highest (1.97) at +1.00 eV. Within 1.5 eV of the Fermi level it is lowest (0.56) at the lower end of that range.", "The remaining notes are on the crystal's structure and ground state.", "The magnetic order is undecided, since the lowest states are too close to rank with confidence. DFT often gives a metal weak moments that the real one lacks, so this one's may not be real."]}, "run_times": {"this_property": ["Our DFT code, r²SCAN single point with density of states (17 atoms, 175 k-points, 972-point k-mesh for the density of states, spin-polarised): 2.3 min on 16 vCPUs (Intel Xeon)."]}}